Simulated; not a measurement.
{"formula": "Tl2AcMnO6", "space_group": "P1", "property": "magnetic ground state among collinear orders", "method": {"name": "r²SCAN", "program": "dft", "known_error": "On insulators without a U in our tests, it told rightly whether a magnet has a net moment or is an antiferromagnet in 124 of 135, missed measured ordered moments by 0.4 μB on average, and gave an order to 9 of 22 that really have none."}, "notes": ["The moments are spins alone, and a site's is that within a sphere whose radius is about 0.4 of its atom's shortest bond.", "A label such as O5 counts that element's sites, in the structure's order.", "The values with spin–orbit coupling rest on a further run, with no atom moved and the spins started along c. All the others leave it out."], "caution": "Some of these results are doubtful; see the notes after them.", "values": {"magnetic_order": "antiferromagnetic", "kind_of_order_is_decided_in_this_method": true, "net_moment_μB_per_formula_unit": 0.0, "site_moments_μB": {"Mn": [3.2, -3.2], "O5": [0.06, -0.06]}, "with_spin_orbit": {"sizes_of_spin_moments_μB": {"Mn": 3.19}}, "without_it_on_the_same_k_points": {"sizes_of_spin_moments_μB": {"Mn": 3.19}}, "list_of_orders": [{"order": "the ground state's order (spins opposed in all of the Mn–Mn pairs at 5.64 Å, all at 5.71 Å and none at 5.81 Å)", "energy_meV_per_magnetic_atom": -5.0}, {"order": "spins opposed in none of the Mn–Mn pairs at 5.64 Å, all at 5.71 Å and none at 5.81 Å", "energy_meV_per_magnetic_atom": -5.0}, {"order": "spins opposed in all of the Mn–Mn pairs at 5.64 Å, all at 5.71 Å and all at 5.81 Å", "energy_meV_per_magnetic_atom": -4.6}, {"order": "spins opposed in none of the Mn–Mn pairs at 5.64 Å, all at 5.71 Å and all at 5.81 Å", "energy_meV_per_magnetic_atom": -3.6}, {"order": "parallel spins", "energy_meV_per_magnetic_atom": 0}]}, "structure": {"cell": {"a": 5.644, "b": 5.708, "c": 5.809, "alpha": 116.95, "beta": 90.18, "gamma": 113.1}, "sites": [["Tl", "1a", 0, 0, 0], ["Tl", "1a", 0.4653, 0.0097, 0.5452], ["Mn", "1a", 0.3157, 0.6038, 0.9013], ["Ac", "1a", 0.7587, 0.5253, 0.3203], ["O", "1a", 0.1307, 0.7768, 0.1577], ["O", "1a", 0.185, 0.7259, 0.6821], ["O", "1a", 0.3368, 0.4184, 0.0975], ["O", "1a", 0.5194, 0.4525, 0.6714], ["O", "1a", 0.6596, 0.0025, 0.1798], ["O", "1a", 0.8373, 0.03, 0.6759]], "relaxed_in": "r²SCAN", "starting_structure": "a calculated one from the Alexandria database"}, "ground_state": {"method": "r²SCAN", "program": "dft", "energy_above_hull_meV_per_atom": 195}, "notes_on_the_results": {"notes": ["By their coarse meshes of k-points, the list's energies can be several meV off.", "Spins are opposed in all of the Mn–Mn pairs at 5.64 Å and in all at 5.71 Å. The spins form alternating (1 −1 0) layers, 4.5 Å apart.", "This is the lowest state found from eight collinear starts. The list's distances and energies, per Mn, are from rougher runs with fewer k-points, on the structure relaxed from parallel spins. With the full k-points, and relaxed only where that promised a gain, this state lies 4.9 meV per Mn below parallel spins. Relaxing this order promised next to no gain, so its structure is the one to which the parallel start relaxed. The list leaves out further states, from −3.5 up.", "Without a U, the gap in r²SCAN of a compound with moments on an open d shell can be several times too narrow."]}}